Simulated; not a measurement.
{"material": "amorphous SiO₂/largely crystalline HfO₂ with an oxide layer of 75% W and 25% Rb", "family": "dipole layers between amorphous silica and largely crystalline hafnia", "design": {"dopant": "W", "codopant": "Rb", "share": 25}, "added_cations_1e14_per_cm2": {"Rb": 1.81, "W": 5.44}, "method": "Learned potentials made this structure. NEP89 quenched the two films, and PET-MAD relaxed them, and then, with every mass set to 25 u, melted the middle of the stack at 5000 K, held it at 3200 K for 4.5 ps, cooled it to 1400 K in 9 ps and then to 100 K, and relaxed it. r²SCAN at 500 eV (PAW, Γ point, dipole correction) then relaxed it for up to 12 steps, towards 0.12 eV/Å. Atoms tagged 0 stayed where the potentials put them, and those tagged 2 moved as one body. The undoped stacks' and crystalline oxides' values were calculated beforehand in the DFT code, with the same PAW files. A threshold shift is the vacuum step of a blank, which is the same stack with a layer of HfO₂, less this stack's.", "check_against_measurements": "This method missed its check: for six elements, differences between mean shifts were 0.32 V off, where 0.25 was allowed and predicting no change gives 0.44. That supports a large change's direction, and not its size. The other quantities are unchecked. No measured shift was compared for Rb. No measured shift was compared for W.", "limits": "There is no silicon channel, gate metal or fixed charge, and the layer was put at the interface by hand. The potentials have no explicit long-range electrostatics. PET-MAD's energies favour large dipoles more than r²SCAN's do, so it probably exaggerates differences between layers. The slab's free faces can set its gap. The melt's height is fixed by an assumed volume for each oxide, which the added thickness mostly repeats.", "note": "This is one small glass. Its step scatters from glass to glass by 0.6 to 1.2 V, depending on the layer, so only the mean of many is a prediction. A state's shares are as the DFT code divides it among the atoms, and another division would give other shares.", "zero_of_the_shifts": "The blank only adds HfO₂ to HfO₂, which should shift nothing, yet its vacuum step lies 0.26 ± 0.05 V from that of the stack with no layer, for an unknown cause. So the zero of these shifts is unsure by about that much, and those from the blank were mostly more negative than the measured ones.", "threshold_shift_of_all_cells_V": {"mean": -0.943, "standard_error": 0.091, "cells": 125, "mean_from_the_stack_with_no_layer": -0.665}, "r2SCAN": {"vacuum_step_hafnia_less_silica_eV": 0.639, "slab_gap_eV": 2.252, "highest_filled_state_shares": {"O": 0.96, "Si": 0.0, "Hf": 0.04, "W": 0.0, "Rb": 0.0}, "lowest_empty_state_shares": {"O": 0.4, "Si": 0.0, "Hf": 0.06, "W": 0.54, "Rb": 0.0}, "threshold_shift_V": -1.607, "largest_force_left_eV_per_angstrom": 0.224, "dopants": {"Rb": {"effective_coordination_number": 5.38, "oxygen_bond_angstrom": 2.969, "share_of_its_oxygens_on_Si": 0.46, "share_of_its_oxygens_on_Hf": 0.38}, "W": {"effective_coordination_number": 4.53, "oxygen_bond_angstrom": 1.836, "share_of_its_oxygens_on_Si": 0.11, "share_of_its_oxygens_on_Hf": 0.75}}, "Si_O_Si_bridges": 45, "oxygens_on_one_Si": 6, "O_O_bonds": 0}, "structure_from_the_learned_potentials": {"cell_angstrom": [10.5, 10.5, 31.0], "elements": "O O O Si O O Si O O Si Si Si O O Si Si O Si O Si O Si Si Si O O Si O Si O O O Si Si O O Si O O Si O O Si O O O O O O O O O O Si O Si Si O O Si O O O O O O O O Si O O O O Hf Hf O O O O O O O O Hf Hf O O Hf O O O Hf O O O O Hf Hf O O O O Hf O Hf O O O Hf O Hf Hf O O O O O Hf Hf Hf O O O Hf Hf O O Hf O Hf O O O Hf O Hf O O O O Hf O Hf O O O O O O O W O O O O W O W W O O W Rb O Rb W O O O O O", "tags": "011011110011110001000010000011011101011110111101000011001110011110001010212112212221211212111111112222111222212212111221122122111222221121122211111111111111111111111111111", "positions_angstrom": [[9.99, 1.163, 5.653], [7.21, 8.892, 10.551], [5.132, 0.593, 12.936], [6.334, 0.602, 7.443], [10.335, 8.18, 9.647], [10.326, 7.23, 12.257], [5.971, 4.063, 13.761], [1.744, 0.085, 17.131], [8.33, 4.993, 8.146], [7.31, 4.896, 9.41], [10.382, 1.606, 9.55], [6.025, 7.826, 9.964], [9.232, 0.476, 9.939], [0.588, 5.223, 10.174], [10.016, 8.405, 8.034], [2.273, 7.023, 7.263], [2.165, 5.665, 6.365], [3.475, 8.397, 11.44], [5.89, 4.426, 8.729], [10.462, 2.546, 6.442], [2.137, 4.033, 8.434], [7.879, 7.685, 6.22], [4.055, 3.908, 11.747], [8.198, 4.75, 6.529], [9.816, 9.944, 7.533], [5.176, 10.099, 6.891], [4.969, 8.501, 7.113], [7.59, 0.715, 6.424], [5.947, 1.723, 12.116], [6.812, 6.427, 9.841], [8.616, 7.689, 7.657], [4.904, 2.592, 11.204], [9.925, 4.341, 10.96], [0.587, 8.092, 11.106], [2.608, 6.528, 8.788], [6.818, 5.105, 14.657], [9.007, 10.452, 6.208], [10.175, 2.792, 10.629], [2.555, 2.507, 15.889], [7.704, 10.441, 10.207], [3.185, 9.775, 10.586], [3.49, 7.952, 6.668], [0.339, 6.001, 13.265], [6.617, 6.872, 16.474], [7.098, 0.967, 11.294], [3.654, 0.105, 14.98], [8.546, 9.016, 5.456], [5.237, 4.801, 12.483], [6.987, 0.029, 8.808], [0.841, 7.789, 7.312], [8.214, 6.169, 5.686], [1.482, 3.083, 6.081], [3.282, 4.757, 10.627], [3.692, 10.498, 13.35], [6.249, 7.796, 6.375], [5.566, 3.624, 7.33], [2.131, 5.174, 9.574], [4.902, 7.717, 11.147], [1.353, 1.035, 9.965], [2.477, 4.132, 6.85], [10.492, 2.224, 8.025], [6.726, 2.738, 13.146], [4.259, 1.407, 17.823], [0.708, 9.63, 11.632], [10.112, 4.696, 12.535], [5.664, 2.043, 7.643], [4.088, 3.887, 6.702], [4.992, 8.235, 8.702], [1.912, 0.129, 11.169], [6.736, 4.058, 6.282], [8.299, 4.473, 10.621], [9.41, 3.754, 6.099], [3.476, 0.424, 23.53], [5.873, 0.489, 21.436], [2.063, 5.681, 24.015], [4.529, 4.016, 17.276], [9.112, 2.834, 18.897], [8.684, 2.182, 25.495], [8.686, 9.178, 25.496], [4.196, 0.175, 20.499], [0.948, 0.432, 23.73], [6.199, 3.933, 23.73], [0.626, 9.182, 25.542], [3.274, 5.013, 18.663], [9.98, 0.431, 25.122], [6.974, 4.375, 17.386], [0.609, 8.812, 19.052], [2.064, 9.181, 24.015], [9.821, 6.388, 17.517], [8.685, 5.683, 25.497], [1.92, 5.896, 13.504], [0.873, 4.009, 21.299], [4.596, 3.449, 19.686], [2.119, 8.478, 21.57], [1.533, 1.07, 19.436], [4.466, 5.483, 21.371], [0.826, 7.289, 20.619], [6.015, 2.835, 18.283], [8.728, 7.426, 23.538], [3.434, 9.179, 25.488], [8.728, 0.426, 23.539], [0.626, 2.182, 25.543], [7.646, 7.446, 21.244], [2.093, 3.741, 19.712], [6.215, 7.756, 18.35], [6.2, 0.434, 23.73], [3.475, 3.928, 23.532], [0.947, 3.931, 23.727], [4.728, 7.431, 25.117], [7.161, 5.628, 21.933], [7.316, 9.182, 24.023], [2.062, 2.182, 24.015], [7.019, 9.299, 21.889], [5.874, 2.181, 25.543], [10.226, 5.236, 20.03], [7.181, 3.733, 19.919], [1.609, 5.774, 21.889], [4.727, 0.43, 25.115], [9.98, 3.93, 25.121], [2.831, 4.41, 14.609], [1.979, 2.352, 21.885], [0.949, 7.43, 23.729], [6.201, 7.433, 23.732], [5.783, 4.039, 21.485], [4.728, 3.931, 25.116], [5.874, 5.681, 25.544], [9.514, 7.817, 21.012], [3.825, 7.328, 21.279], [5.486, 7.932, 20.277], [7.314, 2.182, 24.022], [3.433, 2.179, 25.486], [3.435, 5.682, 25.487], [0.628, 5.68, 25.542], [9.98, 7.43, 25.121], [9.602, 4.023, 16.858], [8.727, 4.977, 18.658], [3.477, 7.427, 23.53], [4.824, 2.246, 21.839], [2.706, 6.713, 19.654], [8.725, 3.93, 23.539], [7.315, 5.682, 24.024], [5.874, 9.183, 25.543], [3.262, 1.944, 20.457], [7.574, 6.551, 19.328], [3.577, 8.917, 12.995], [10.133, 6.314, 14.743], [2.134, 7.518, 11.145], [7.925, 9.041, 18.41], [9.747, 2.764, 21.448], [2.479, 0.776, 12.569], [8.512, 2.046, 20.377], [6.809, 1.146, 19.683], [7.294, 2.126, 21.898], [4.1, 5.927, 15.388], [5.788, 9.486, 17.191], [3.119, 0.991, 16.515], [7.016, 1.52, 17.025], [7.457, 10.236, 17.09], [0.235, 0.013, 18.805], [3.031, 3.457, 12.893], [0.874, 4.092, 15.022], [0.19, 5.308, 16.303], [9.335, 2.02, 14.815], [4.835, 6.278, 17.99], [7.517, 7.642, 13.736], [5.586, 5.368, 16.274], [1.866, 5.299, 17.123], [4.884, 3.619, 14.874], [9.46, 0.42, 20.12], [7.98, 9.8, 15.495], [9.593, 0.381, 17.453]]}, "structure_after_r2SCAN": {"cell_angstrom": [10.5, 10.5, 31.0], "elements": "O O O Si O O Si O O Si Si Si O O Si Si O Si O Si O Si Si Si O O Si O Si O O O Si Si O O Si O O Si O O Si O O O O O O O O O O Si O Si Si O O Si O O O O O O O O Si O O O O Hf Hf O O O O O O O O Hf Hf O O Hf O O O Hf O O O O Hf Hf O O O O Hf O Hf O O O Hf O Hf Hf O O O O O Hf Hf Hf O O O Hf Hf O O Hf O Hf O O O Hf O Hf O O O O Hf O Hf O O O O O O O W O O O O W O W W O O W Rb O Rb W O O O O O", "tags": "011011110011110001000010000011011101011110111101000011001110011110001010212112212221211212111111112222111222212212111221122122111222221121122211111111111111111111111111111", "positions_angstrom": [[9.99, 1.163, 5.653], [7.099, 8.936, 10.602], [5.054, 0.519, 12.967], [6.334, 0.602, 7.443], [10.296, 8.172, 9.622], [10.122, 7.225, 12.155], [5.638, 4.083, 13.905], [1.164, 0.128, 16.847], [8.33, 4.993, 8.146], [7.31, 4.896, 9.41], [10.353, 1.58, 9.545], [5.993, 7.81, 9.982], [9.155, 0.511, 9.979], [0.521, 5.203, 10.149], [10.016, 8.405, 8.034], [2.273, 7.023, 7.263], [2.165, 5.665, 6.365], [3.398, 8.291, 11.391], [5.89, 4.426, 8.729], [10.462, 2.546, 6.442], [2.137, 4.033, 8.434], [7.879, 7.685, 6.22], [3.85, 3.854, 11.779], [8.198, 4.75, 6.529], [9.816, 9.944, 7.533], [5.176, 10.099, 6.891], [4.969, 8.501, 7.113], [7.59, 0.715, 6.424], [5.808, 1.727, 12.199], [6.844, 6.437, 9.852], [8.616, 7.689, 7.657], [4.743, 2.552, 11.272], [9.877, 4.296, 10.942], [0.507, 8.049, 11.09], [2.608, 6.528, 8.788], [6.358, 5.23, 14.765], [9.007, 10.452, 6.208], [10.228, 2.762, 10.638], [2.006, 2.347, 15.417], [7.616, 10.486, 10.258], [3.112, 9.642, 10.49], [3.49, 7.952, 6.668], [0.04, 6.031, 13.234], [5.904, 7.125, 16.439], [6.992, 1.037, 11.324], [3.366, 0.0, 14.905], [8.546, 9.016, 5.456], [4.953, 4.764, 12.574], [6.987, 0.029, 8.808], [0.841, 7.789, 7.312], [8.214, 6.169, 5.686], [1.482, 3.083, 6.081], [3.214, 4.75, 10.615], [3.594, 10.418, 13.31], [6.249, 7.796, 6.375], [5.566, 3.624, 7.33], [2.078, 5.18, 9.573], [4.824, 7.603, 11.102], [1.307, 0.934, 9.875], [2.477, 4.132, 6.85], [10.492, 2.224, 8.025], [6.456, 2.766, 13.3], [3.494, 1.613, 17.694], [0.674, 9.58, 11.602], [9.899, 4.682, 12.509], [5.664, 2.043, 7.643], [4.088, 3.887, 6.702], [4.992, 8.235, 8.702], [1.88, 0.046, 11.084], [6.736, 4.058, 6.282], [8.256, 4.349, 10.575], [9.41, 3.754, 6.099], [2.409, 0.688, 23.407], [4.883, 0.738, 21.331], [0.996, 5.945, 23.892], [3.673, 4.306, 17.222], [8.105, 3.107, 18.787], [7.617, 2.446, 25.372], [7.619, 9.442, 25.373], [3.217, 0.37, 20.406], [-0.119, 0.695, 23.607], [5.132, 4.196, 23.607], [-0.441, 9.446, 25.419], [2.594, 5.312, 18.849], [8.913, 0.694, 24.999], [6.19, 4.54, 17.341], [-0.332, 9.06, 18.951], [0.997, 9.445, 23.892], [8.911, 6.639, 17.232], [7.618, 5.946, 25.374], [1.606, 5.858, 13.424], [-0.064, 4.278, 21.174], [3.704, 3.552, 19.58], [1.15, 8.779, 21.48], [0.596, 1.308, 19.171], [3.454, 5.708, 20.876], [-0.112, 7.58, 20.503], [5.118, 2.99, 18.165], [7.66, 7.689, 23.415], [2.367, 9.442, 25.365], [7.661, 0.69, 23.416], [-0.442, 2.446, 25.42], [6.716, 7.703, 21.198], [1.222, 4.013, 19.655], [5.387, 8.038, 18.292], [5.133, 0.697, 23.607], [2.408, 4.192, 23.409], [-0.12, 4.195, 23.604], [3.66, 7.695, 24.994], [6.058, 5.897, 21.812], [6.249, 9.446, 23.9], [0.995, 2.446, 23.892], [6.029, 9.552, 21.774], [4.806, 2.445, 25.42], [9.325, 5.516, 19.884], [6.208, 3.957, 19.857], [0.679, 6.038, 21.758], [3.66, 0.694, 24.992], [8.913, 4.194, 24.998], [2.436, 4.356, 14.537], [0.926, 2.557, 21.744], [-0.118, 7.694, 23.606], [5.134, 7.696, 23.609], [4.795, 4.252, 21.364], [3.66, 4.194, 24.993], [4.807, 5.944, 25.421], [8.582, 8.083, 20.943], [2.868, 7.658, 21.169], [4.581, 8.187, 20.162], [6.247, 2.446, 23.899], [2.366, 2.443, 25.362], [2.367, 5.946, 25.364], [-0.44, 5.944, 25.419], [8.913, 7.694, 24.998], [9.13, 4.207, 16.929], [7.925, 5.3, 18.457], [2.41, 7.69, 23.407], [3.781, 2.472, 21.756], [1.804, 7.111, 19.565], [7.658, 4.193, 23.416], [6.248, 5.946, 23.901], [4.807, 9.447, 25.42], [2.268, 2.151, 20.362], [6.742, 6.827, 19.241], [3.513, 8.842, 12.924], [9.75, 6.427, 14.622], [2.034, 7.425, 11.141], [7.122, 9.312, 18.27], [8.743, 3.088, 21.336], [2.464, 0.723, 12.441], [7.503, 2.375, 20.286], [5.86, 1.366, 19.582], [6.249, 2.431, 21.785], [3.589, 6.008, 15.148], [4.948, 9.738, 17.086], [2.576, 0.956, 16.298], [6.212, 1.74, 16.91], [6.625, 10.465, 16.933], [-0.781, 0.258, 18.773], [2.71, 3.418, 12.814], [0.533, 4.318, 15.202], [-0.355, 5.545, 16.339], [9.11, 2.178, 14.928], [4.07, 6.539, 17.881], [7.19, 7.712, 13.819], [4.929, 5.595, 16.275], [1.108, 5.783, 17.347], [4.486, 3.636, 14.957], [8.488, 0.693, 20.056], [7.161, 10.022, 15.345], [8.809, 0.625, 17.278]]}, "run_times": ["melt and quench of 2 cells with the learned potential PET-MAD, 64 runs (171 atoms): 2,789 to 5,677 s each on 4 vCPUs (AMD EPYC, Intel Xeon).", "r²SCAN relaxation, 128 runs (171 atoms): 146 to 1,477 s each on 16 vCPUs (AMD EPYC, Intel Xeon).", "HSE06 single point, 4 runs (171 atoms): 483 to 1,180 s each on 16 vCPUs (AMD EPYC, Intel Xeon)."]}